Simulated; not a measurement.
{"formula": "V2Co3Ga3", "space_group": "Immm", "property": "altermagnetism and spin splitting", "method": {"name": "r²SCAN", "program": "dft", "known_error": "Its classing of a given order agreed with a second analysis for all 137 antiferromagnets in our tests, so it is as sure as the calculated order and structure."}, "notes": ["The remaining notes are on the crystal's structure and ground state.", "r²SCAN puts the magnetic metals Cr, Fe and Co too low in energy beside many of their compounds, so one that has been made can seem unstable, most of all where that element is among its competing phases.", "r²SCAN can give a metal moments that are too large, or that the real one lacks, and can choose the wrong order."], "structure": {"cell": {"a": 2.974, "b": 3.976, "c": 16.39}, "sites": [["V", "4i", 0, 0, 0.2556], ["Co", "2a", 0, 0, 0], ["Co", "4j", 0.5, 0, 0.3782], ["Ga", "2c", 0.5, 0.5, 0], ["Ga", "4j", 0.5, 0, 0.1241]], "relaxed_in": "r²SCAN", "starting_structure": "a calculated one from the Alexandria database"}, "values": {"is_altermagnet": false, "largest_spin_moment_within_a_sphere_μB": 0.89}, "ground_state": {"method": "r²SCAN", "program": "dft", "energy_above_hull_meV_per_atom": 103, "magnetic_order": "antiferromagnetic"}, "notes_on_the_results": {"notes": ["In the calculated order, spins are opposed in all of the Co1–Co2 pairs at 2.82 Å and in none of the Co1–Co1 pairs at 2.97 Å. An element's sites are numbered as they come in the structure. The real crystal's pattern can be another.", "It isn't an altermagnet, since a translation takes one spin's atoms to the other's, which makes the two spins' bands the same at every k-point. None of the orders that were searched is one."]}}